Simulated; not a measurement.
{"material": "Al(111) on ZrO₂(001) (tetragonal zirconia structure)", "family": "metal films on ceramics with which they would react", "design": {"metal": "Al(111)", "substrate": "t-ZrO2(001)"}, "interface": "Al(111) on ZrO₂(001) (tetragonal zirconia structure)", "metal_structure": "fcc", "model": "A clean film on a clean face, at 0 K. It is strained to a common cell with at least six of its atoms to a layer, and never to a smaller one or a multiple of that, even where the two lattices match, so it usually meets the face at many different sites. The work of adhesion is the work to part them, or twice the metal's surface energy if that is less. The contact angle follows from it by the Young–Dupré equation.", "method": "r²SCAN+rVV10 with PAW at 450 eV, in the DFT code. The learned potential PET-MAD searched for the face's reconstruction and the film's placing, and DFT relaxed the lowest that it found, with the ceramic's lower half held and the film's outer layers rigid. There is no dipole correction. Each material's crystal and surface energy, and an insulator's band edges, were calculated once beforehand, and aren't among this design's timed runs.", "check_against_measurements": {"summary": "This method failed its check. On 45 pairs that would react, changes in the work of adhesion were 1.3 J/m² from those of liquid drops, mostly read at second hand, where 0.45 was allowed and predicting none gives 0.94. Under half of the large changes had the right sign. The drops' works were divided by 0.78, for temperature. A real drop lies on the products of its reaction, while this film lies on the unreacted crystal. The angle was not scored, and the height and any barrier are unchecked.", "properties": {}}, "warnings": ["A barrier below about 1 eV may be no barrier at all, since r²SCAN's Fermi level stops near its own conduction edge, which lies up to 0.8 eV below HSE06's."], "work_of_adhesion_J_per_m2": 1.32, "work_to_part_J_per_m2": 1.32, "work_to_part_before_sides_relax_J_per_m2": 1.88, "work_to_part_by_PET_MAD_J_per_m2": 1.04, "given_back_as_sides_relax_J_per_m2": {"film": 0.06, "ceramic": 0.5}, "contact_angle_degrees": 74, "metal_surface_energy_J_per_m2": 1.03, "ceramic_surface_energy_mean_of_both_faces_J_per_m2": 1.67, "first_layer_above_highest_ceramic_atom_angstrom": 1.86, "first_layer_to_nearest_ceramic_atom": {"Al–O": {"least_angstrom": 1.83, "mean_angstrom": 2.42, "film_atoms": 9, "film_atoms_near_the_least": 5, "near_means_within_angstrom": 0.35}, "Al–Zr": {"least_angstrom": 3.05, "mean_angstrom": 3.19, "film_atoms": 9, "film_atoms_near_the_least": 9, "near_means_within_angstrom": 0.35}}, "in_the_top_angstrom_of_a_cell_of_the_bare_face": "1 O and 1 Zr", "area_angstrom2": 64.6, "film_principal_strains": [0.0401, 0.0008], "angle_as_laid_between_film_shortest_in_plane_bond_and_face_shortest_repeat_degrees": 15.9, "k_mesh": [5, 2, 1], "electron_barrier_with_HSE06_edges_eV": 0.92, "ceramic_HSE06_gap_on_its_mesh_eV": 5.71, "barrier_range_over_the_middle_atoms_eV": 0.41, "barrier_definition": "The bulk's HSE06 conduction edge, lined up on the electrostatic potential at the slab's middle atoms, less the slab's r²SCAN+rVV10 Fermi level. The range is the span of those atoms' line-ups. That span is between single sites of a thin, relaxed slab, and isn't the mean's error. In 173 test designs the innermost atoms alone moved the mean by at most about 0.25 eV.", "bulk_HSE06_and_r2SCAN_edges_seconds_on_16_CPUs": 43, "structure_relaxed_by_PET_MAD": {"cell_angstrom": [[3.593, 3.593, 0.0], [-7.187, 10.78, 0.0], [0.0, 0.0, 29.699]], "elements": ["O", "O", "O", "O", "O", "Zr", "Zr", "Zr", "Zr", "Zr", "O", "O", "O", "O", "O", "O", "O", "O", "O", "O", "Zr", "Zr", "Zr", "Zr", "Zr", "O", "O", "O", "O", "O", "O", "O", "O", "O", "O", "Zr", "Zr", "Zr", "Zr", "Zr", "O", "O", "O", "O", "O", "O", "O", "O", "O", "O", "Zr", "Zr", "Zr", "Zr", "Zr", "O", "O", "O", "O", "O", "Al", "Al", "Al", "Al", "Al", "Al", "Al", "Al", "Al", "Al", "Al", "Al", "Al", "Al", "Al", "Al", "Al", "Al", "Al", "Al", "Al", "Al", "Al", "Al", "Al", "Al", "Al", "Al", "Al", "Al", "Al", "Al", "Al", "Al", "Al", "Al"], "positions_angstrom": [[-1.832, 7.185, 5.5], [-1.832, 10.779, 5.5], [-5.426, 10.779, 5.5], [1.761, 3.592, 5.5], [-1.832, 3.592, 5.5], [-3.631, 7.185, 6.444], [-3.631, 10.779, 6.444], [3.556, 3.592, 6.444], [-0.037, 3.592, 6.444], [-0.037, 7.185, 6.444], [-3.624, 8.982, 7.387], [-3.624, 12.576, 7.387], [-0.031, 1.795, 7.387], [-0.031, 5.389, 7.387], [-0.031, 8.982, 7.387], [-1.818, 7.186, 8.101], [-1.818, 10.779, 8.101], [-5.412, 10.779, 8.101], [1.775, 3.592, 8.101], [-1.818, 3.592, 8.101], [-1.796, 8.983, 9.085], [-5.389, 8.983, 9.085], [-5.389, 12.576, 9.085], [1.798, 5.389, 9.085], [-1.796, 5.389, 9.085], [-3.594, 8.984, 10.118], [-3.594, 12.577, 10.118], [-0.0, 1.797, 10.118], [-0.0, 5.39, 10.118], [-3.594, 5.39, 10.118], [-1.808, 7.171, 10.791], [-1.79, 10.786, 10.659], [-5.412, 10.789, 10.809], [1.791, 3.553, 10.747], [-1.814, 3.612, 10.8], [-3.619, 7.083, 11.691], [-3.544, 10.819, 11.633], [-3.624, 14.388, 11.749], [0.015, 3.532, 11.708], [0.005, 7.089, 11.754], [-3.741, 8.992, 12.706], [-3.664, 12.566, 12.777], [-0.466, 1.787, 12.664], [-0.034, 5.295, 12.738], [-0.27, 8.904, 12.74], [-2.038, 7.058, 13.478], [-1.924, 10.765, 13.225], [-5.68, 10.876, 13.541], [1.619, 3.404, 13.508], [-2.176, 3.631, 13.643], [-2.007, 8.947, 14.156], [-5.444, 8.987, 14.164], [1.849, 1.763, 14.666], [1.641, 5.3, 14.29], [-2.1, 5.366, 14.628], [-3.724, 8.989, 15.338], [-3.382, 12.034, 15.38], [-0.159, 1.958, 15.287], [-0.155, 5.177, 15.337], [-0.467, 9.453, 15.372], [-4.061, 16.521, 17.114], [-1.396, 17.481, 17.398], [-2.137, 14.511, 17.44], [-6.05, 18.462, 17.474], [-3.393, 19.418, 17.163], [-8.001, 20.54, 17.192], [-5.3, 21.423, 17.448], [-6.614, 26.159, 17.212], [-7.323, 23.344, 17.199], [-2.94, 17.754, 19.612], [-3.719, 14.981, 19.628], [-0.908, 15.759, 19.609], [-4.878, 19.752, 19.63], [-5.693, 16.925, 19.658], [-6.929, 21.753, 19.621], [-4.102, 22.585, 19.643], [-8.905, 23.703, 19.627], [-6.115, 24.531, 19.59], [-1.728, 18.942, 21.896], [-2.526, 16.147, 21.896], [-3.325, 13.352, 21.896], [-3.724, 20.938, 21.896], [-4.523, 18.144, 21.896], [-5.72, 22.935, 21.896], [-6.519, 20.14, 21.896], [-7.717, 24.931, 21.896], [-8.515, 22.136, 21.896], [-4.123, 16.546, 24.199], [-1.328, 17.345, 24.199], [-2.127, 14.55, 24.199], [-6.12, 18.543, 24.199], [-3.325, 19.341, 24.199], [-8.116, 20.539, 24.199], [-5.321, 21.338, 24.199], [-6.519, 26.129, 24.199], [-7.318, 23.334, 24.199]]}, "structure_relaxed_by_DFT": {"cell_angstrom": [[3.593, 3.593, 0.0], [-7.187, 10.78, 0.0], [0.0, 0.0, 29.699]], "elements": ["O", "O", "O", "O", "O", "Zr", "Zr", "Zr", "Zr", "Zr", "O", "O", "O", "O", "O", "O", "O", "O", "O", "O", "Zr", "Zr", "Zr", "Zr", "Zr", "O", "O", "O", "O", "O", "O", "O", "O", "O", "O", "Zr", "Zr", "Zr", "Zr", "Zr", "O", "O", "O", "O", "O", "O", "O", "O", "O", "O", "Zr", "Zr", "Zr", "Zr", "Zr", "O", "O", "O", "O", "O", "Al", "Al", "Al", "Al", "Al", "Al", "Al", "Al", "Al", "Al", "Al", "Al", "Al", "Al", "Al", "Al", "Al", "Al", "Al", "Al", "Al", "Al", "Al", "Al", "Al", "Al", "Al", "Al", "Al", "Al", "Al", "Al", "Al", "Al", "Al", "Al"], "positions_angstrom": [[-1.832, 7.185, 5.5], [-1.832, 10.779, 5.5], [-5.426, 10.779, 5.5], [1.761, 3.592, 5.5], [-1.832, 3.592, 5.5], [-3.631, 7.185, 6.444], [-3.631, 10.779, 6.444], [3.556, 3.592, 6.444], [-0.037, 3.592, 6.444], [-0.037, 7.185, 6.444], [-3.624, 8.982, 7.387], [-3.624, 12.576, 7.387], [-0.031, 1.795, 7.387], [-0.031, 5.389, 7.387], [-0.031, 8.982, 7.387], [-1.818, 7.186, 8.101], [-1.818, 10.779, 8.101], [-5.412, 10.779, 8.101], [1.775, 3.592, 8.101], [-1.818, 3.592, 8.101], [-1.796, 8.983, 9.085], [-5.389, 8.983, 9.085], [-5.389, 12.576, 9.085], [1.798, 5.389, 9.085], [-1.796, 5.389, 9.085], [-3.594, 8.984, 10.118], [-3.594, 12.577, 10.118], [0.0, 1.797, 10.118], [0.0, 5.39, 10.118], [-3.594, 5.39, 10.118], [-1.808, 7.172, 10.735], [-1.8, 10.782, 10.651], [-5.408, 10.787, 10.745], [1.79, 3.575, 10.708], [-1.808, 3.602, 10.748], [-3.619, 7.121, 11.711], [-3.565, 10.81, 11.676], [-3.619, 14.393, 11.757], [0.015, 3.57, 11.714], [-0.002, 7.133, 11.76], [-3.682, 8.984, 12.685], [-3.622, 12.571, 12.74], [-0.295, 1.815, 12.669], [0.002, 5.33, 12.708], [-0.179, 8.946, 12.723], [-1.906, 7.101, 13.4], [-1.88, 10.768, 13.227], [-5.567, 10.845, 13.425], [1.758, 3.479, 13.425], [-2.066, 3.644, 13.525], [-1.941, 8.947, 14.201], [-5.426, 8.989, 14.188], [1.844, 1.769, 14.544], [1.701, 5.35, 14.28], [-2.008, 5.389, 14.55], [-3.692, 8.996, 15.268], [-3.42, 12.02, 15.311], [-0.097, 2.049, 15.242], [-0.08, 5.134, 15.282], [-0.342, 9.533, 15.294], [-4.03, 16.551, 17.039], [-1.328, 17.483, 17.255], [-2.11, 14.514, 17.286], [-6.015, 18.485, 17.302], [-3.324, 19.41, 17.073], [-7.987, 20.576, 17.079], [-5.234, 21.451, 17.262], [-6.576, 26.146, 17.102], [-7.291, 23.36, 17.104], [-2.952, 17.764, 19.409], [-3.705, 15.019, 19.445], [-0.905, 15.776, 19.439], [-4.863, 19.78, 19.461], [-5.694, 16.916, 19.466], [-6.924, 21.765, 19.409], [-4.093, 22.614, 19.444], [-8.909, 23.701, 19.458], [-6.118, 24.539, 19.422], [-1.726, 18.948, 21.698], [-2.524, 16.153, 21.698], [-3.323, 13.358, 21.698], [-3.722, 20.944, 21.698], [-4.52, 18.149, 21.698], [-5.718, 22.94, 21.698], [-6.517, 20.146, 21.698], [-7.715, 24.937, 21.698], [-8.513, 22.142, 21.698], [-4.121, 16.552, 24.002], [-1.326, 17.35, 24.002], [-2.125, 14.556, 24.002], [-6.118, 18.548, 24.002], [-3.323, 19.347, 24.002], [-8.114, 20.545, 24.002], [-5.319, 21.343, 24.002], [-6.517, 26.135, 24.002], [-7.315, 23.34, 24.002]]}, "notes_on_the_results": {"warnings": ["By PET-MAD's energies of known phases, these two would react, by 0.25 eV an atom. This is their contact before any new phase has grown."]}, "run_times": ["search of a film's placings with PET-MAD (96 atoms): 98 s on 16 vCPUs (AMD EPYC).", "r²SCAN+rVV10 relaxation of a slab, 5 runs (36 to 96 atoms): 33 to 298 s each on 16 vCPUs (AMD EPYC, Intel Xeon).", "r²SCAN+rVV10 levels of a slab (96 atoms): 32 s on 16 vCPUs (AMD EPYC)."]}